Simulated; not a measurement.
{"formula": "CuSbTe2", "space_group": "Pna2_1", "property": "Mössbauer parameters", "of": {"nucleus": "121Sb"}, "method": {"name": "r²SCAN+rVV10", "program": "dft", "known_error": "In our tests its isomer shifts missed 16 measured ones by 0.5 mm/s on average, and its quadrupole couplings missed 83 measured ones of various elements, three of them Sb's, by 10% in the median."}, "notes": ["The parameters are for atoms at rest. Velocities are for the γ ray of 37.13 keV. The coupling is eQVzz, for the ground level's tabulated quadrupole moment Q of −543 mb (Stone, IAEA, INDC(NDS)-0833, 2021).", "The isomer shift is against InSb, from the density at the nucleus by a straight line that is fitted to the measured shifts of 16 sites. In our tests that line put InSb itself at +0.47 mm/s, and not at zero. How well it ranks similar crystals hasn't been tested.", "Spin–orbit coupling is left out, which can move the gradients at and beside Sb and Te. In our tests it moved some heavy elements' by next to nothing, and Bi's in Bi₂Se₃ by over half.", "The remaining notes are on the crystal's structure and ground state.", "r²SCAN+rVV10 puts Cu's and Ag's filled d levels too high, so such a compound's gap is typically 0.6 to 1.1 eV too narrow, and can close.", "With spin–orbit coupling a gap in r²SCAN+rVV10 is usually too narrow, so it needn't be nearer the real one than the gap without."], "caution": "The crystal's structure or ground state is in some doubt; see the notes after the results.", "values": {"sites": {"Sb": {"isomer_shift_mm_per_s": -5.08, "quadrupole_coupling_mm_per_s": -4.87, "Vzz_1e21_V_per_m2": 11.1, "asymmetry": 0.75, "Vzz_axis": "at 83° to its shortest bond (to Te)"}}}, "structure": {"cell": {"a": 8.459, "b": 8.321, "c": 6.763}, "sites": [["Cu", "4a", 0.0635, 0.1297, 0], ["Sb", "4a", 0.1433, 0.5702, 0.0109], ["Te", "4a", 0.0236, 0.1492, 0.6274], ["Te", "4a", 0.1453, 0.6617, 0.6047]], "relaxed_in": "r²SCAN+rVV10", "starting_structure": "a calculated one from the Alexandria database"}, "ground_state": {"method": "r²SCAN+rVV10", "program": "dft", "energy_above_hull_meV_per_atom": 101, "magnetic_order": "none"}, "notes_on_the_results": {"notes": ["By Löwdin's projections, Sb's valence shell holds 1.89 s and 2.83 p electrons, of which the p orbital along the axis of Vzz holds 0.91 electrons, and the two across it 0.96 each on average. These counts move charge from anions to cations, so they compare only between sites with like neighbours, and to about 0.03 electron. In our tests an imbalance of under 0.2 electron followed the gradient poorly. In a few test crystals an s electron was worth about −19 mm/s of shift, and a p electron +1.", "The remaining notes are on the crystal's structure and ground state.", "Another structure of this formula, one built by analogy with a form of CuSbSe₂, in space group Pnma, lies 79 meV per atom below the crystal.", "The ground state's band edges weren't searched for again with spin–orbit coupling, so its gap with that may be too wide."]}, "run_times": {"this_property": ["r²SCAN+rVV10 single point with electric field gradients (16 atoms, 96 k-points): 45 s on 16 vCPUs (Intel Xeon).", "r²SCAN+rVV10 single point (16 atoms, 96 k-points): 29 s on 16 vCPUs (Intel Xeon).", "Together these used 20 vCPU-minutes."]}}